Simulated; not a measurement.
{"material": "amorphous SiO₂/largely crystalline HfO₂ with an oxide layer of 50% Al and 50% Bi", "family": "dipole layers between amorphous silica and largely crystalline hafnia", "design": {"dopant": "Bi", "codopant": "Al", "share": 50}, "added_cations_1e14_per_cm2": {"Al": 3.63, "Bi": 3.63}, "method": "Learned potentials made this structure. NEP89 quenched the two films, and PET-MAD relaxed them, and then, with every mass set to 25 u, melted the middle of the stack at 5000 K, held it at 3200 K for 4.5 ps, cooled it to 1400 K in 9 ps and then to 100 K, and relaxed it. r²SCAN at 500 eV (PAW, Γ point, dipole correction) then relaxed it for up to 12 steps, towards 0.12 eV/Å. Atoms tagged 0 stayed where the potentials put them, and those tagged 2 moved as one body. The undoped stacks' and crystalline oxides' values were calculated beforehand in the DFT code, with the same PAW files. A threshold shift is the vacuum step of a blank, which is the same stack with a layer of HfO₂, less this stack's.", "check_against_measurements": "This method missed its check: for six elements, differences between mean shifts were 0.32 V off, where 0.25 was allowed and predicting no change gives 0.44. That supports a large change's direction, and not its size. The other quantities are unchecked. Measured with Al alone, in other stacks: +40 mV for each 10¹⁴/cm² (Suarez-Segovia et al., IEEE Electron Device Letters), and +0.12 V for 0.56 nm of its oxide (Zheng et al., IEEE Transactions on Electron Devices, 2022). No measured shift was compared for Bi.", "limits": "There is no silicon channel, gate metal or fixed charge, and the layer was put at the interface by hand. The potentials have no explicit long-range electrostatics. PET-MAD's energies favour large dipoles more than r²SCAN's do, so it probably exaggerates differences between layers. The slab's free faces can set its gap. The melt's height is fixed by an assumed volume for each oxide, which the added thickness mostly repeats.", "note": "This is one small glass. Its step scatters from glass to glass by 0.6 to 1.2 V, depending on the layer, so only the mean of many is a prediction. A state's shares are as the DFT code divides it among the atoms, and another division would give other shares.", "zero_of_the_shifts": "The blank only adds HfO₂ to HfO₂, which should shift nothing, yet its vacuum step lies 0.26 ± 0.05 V from that of the stack with no layer, for an unknown cause. So the zero of these shifts is unsure by about that much, and those from the blank were mostly more negative than the measured ones.", "threshold_shift_of_all_cells_V": {"mean": -0.333, "standard_error": 0.073, "cells": 126, "mean_from_the_stack_with_no_layer": -0.07}, "r2SCAN": {"vacuum_step_hafnia_less_silica_eV": -1.197, "slab_gap_eV": 3.353, "highest_filled_state_shares": {"O": 0.94, "Si": 0.0, "Hf": 0.03, "Al": 0.02, "Bi": 0.01}, "lowest_empty_state_shares": {"O": 0.43, "Si": 0.03, "Hf": 0.01, "Al": 0.01, "Bi": 0.52}, "threshold_shift_V": -0.421, "largest_force_left_eV_per_angstrom": 0.105, "dopants": {"Al": {"effective_coordination_number": 4.14, "oxygen_bond_angstrom": 1.8, "share_of_its_oxygens_on_Si": 0.06, "share_of_its_oxygens_on_Hf": 0.81}, "Bi": {"effective_coordination_number": 3.54, "oxygen_bond_angstrom": 2.227, "share_of_its_oxygens_on_Si": 0.5, "share_of_its_oxygens_on_Hf": 0.33}}, "Si_O_Si_bridges": 44, "oxygens_on_one_Si": 8, "O_O_bonds": 0}, "structure_from_the_learned_potentials": {"cell_angstrom": [10.5, 10.5, 29.0], "elements": "O O O O O O Si Si O Si Si O Si Si O O O Si O O O O O Si O Si O O O O O O Si O O Si Si Si O Si O O O O Si O O O Si O O Si Si Si O Si O O O Si O Si O O O Si O O O Si O O O Hf O Hf O O Hf O O O O O Hf Hf O O O O O O Hf O Hf O O O O Hf O O O O O O Hf Hf Hf Hf O O Hf O O O Hf Hf O O O Hf O O O Hf Hf Hf O Hf O O O Hf Hf O O Hf O O O O O Hf Al O Bi Al Bi Bi O Bi O O O O O O O O Al Al O O", "tags": "01001011010111000000111110000110010111011001010100001110001000111111111121122112221212221211211211112221111212112222212221212222212112111211211111111111111111111111", "positions_angstrom": [[6.141, 8.973, 7.306], [0.015, 3.429, 12.386], [9.391, 1.949, 9.066], [10.166, 5.298, 6.26], [0.624, 7.732, 9.894], [6.963, 2.756, 8.419], [8.349, 3.205, 9.23], [0.693, 8.868, 13.425], [1.742, 6.793, 5.488], [4.838, 8.867, 10.385], [8.683, 5.002, 6.866], [8.6, 0.246, 11.106], [8.872, 3.495, 12.357], [3.31, 10.034, 12.904], [5.403, 3.307, 6.461], [3.148, 7.397, 7.665], [1.824, 9.548, 7.989], [3.17, 6.574, 6.26], [3.683, 3.306, 8.439], [4.172, 9.455, 9.055], [6.302, 9.392, 10.748], [8.366, 2.454, 13.483], [8.692, 7.119, 11.314], [3.513, 3.454, 10.071], [4.84, 7.271, 10.189], [0.199, 6.823, 6.01], [8.494, 9.266, 6.582], [4.538, 7.1, 5.532], [6.724, 8.22, 5.011], [4.331, 2.271, 10.808], [2.269, 4.972, 12.776], [7.877, 6.436, 6.645], [0.592, 8.653, 8.576], [1.982, 3.499, 10.57], [10.077, 9.801, 9.059], [9.024, 0.412, 9.532], [10.318, 7.001, 11.107], [7.161, 10.326, 11.761], [7.638, 0.006, 8.82], [7.468, 6.111, 11.882], [6.796, 5.418, 16.6], [3.407, 5.007, 6.512], [8.854, 4.558, 8.44], [0.3, 5.479, 10.965], [5.357, 8.448, 5.949], [8.294, 4.978, 12.718], [4.016, 9.436, 6.291], [6.272, 1.127, 12.112], [8.147, 7.855, 5.8], [7.968, 3.675, 6.181], [6.979, 1.038, 6.473], [7.304, 10.127, 7.294], [4.936, 2.02, 12.296], [5.358, 5.778, 9.889], [7.338, 9.458, 13.117], [4.506, 4.257, 7.427], [0.11, 7.644, 7.412], [5.345, 5.358, 8.341], [6.175, 6.572, 12.748], [3.329, 9.028, 7.74], [9.567, 7.525, 5.032], [6.842, 2.643, 6.809], [8.254, 3.274, 10.844], [1.402, 8.263, 14.716], [3.84, 9.235, 11.602], [8.333, 9.232, 14.397], [4.217, 4.854, 10.587], [3.919, 9.206, 14.176], [6.835, 5.556, 10.459], [1.197, 4.361, 11.736], [9.818, 9.606, 13.859], [1.699, 10.01, 12.823], [10.406, 3.619, 23.987], [3.611, 9.486, 18.611], [8.182, 7.794, 15.061], [10.404, 10.31, 22.462], [5.155, 9.191, 22.175], [6.768, 5.392, 19.959], [5.076, 6.608, 19.833], [5.154, 6.469, 21.976], [5.155, 3.94, 22.165], [6.903, 3.62, 23.985], [3.386, 2.57, 19.882], [8.654, 9.195, 22.169], [5.304, 1.687, 19.838], [6.904, 5.058, 22.456], [10.407, 6.426, 23.927], [10.402, 1.176, 23.939], [5.688, 8.048, 16.15], [1.654, 9.19, 22.17], [10.367, 5.301, 20.367], [5.206, 8.213, 18.636], [1.654, 7.717, 23.559], [3.075, 7.89, 19.839], [3.367, 4.037, 18.41], [8.656, 3.945, 22.173], [8.714, 10.288, 18.584], [3.385, 3.231, 16.426], [8.889, 5.14, 18.325], [6.941, 9.27, 18.918], [5.162, 1.219, 21.978], [8.655, 6.472, 21.973], [3.402, 8.866, 23.989], [6.936, 0.188, 20.41], [3.443, 5.304, 20.301], [10.386, 7.791, 19.613], [7.252, 3.86, 18.029], [1.655, 2.471, 23.564], [8.551, 6.619, 19.735], [5.154, 7.719, 23.562], [7.868, 10.436, 15.432], [4.355, 5.843, 17.94], [10.407, 5.056, 22.456], [3.405, 6.423, 23.931], [1.659, 6.467, 21.973], [10.403, 8.867, 23.986], [3.404, 10.304, 22.461], [1.578, 6.616, 19.891], [6.904, 6.426, 23.93], [6.905, 8.868, 23.988], [8.656, 1.224, 21.978], [1.686, 1.302, 19.883], [1.656, 3.938, 22.169], [10.434, 8.9, 17.11], [3.406, 3.617, 23.986], [3.406, 5.056, 22.456], [8.654, 7.722, 23.558], [5.156, 2.472, 23.56], [3.407, 1.175, 23.93], [8.75, 1.382, 19.858], [1.651, 1.217, 21.981], [7.035, 7.917, 20.361], [5.398, 0.209, 18.411], [6.905, 10.31, 22.463], [1.506, 9.489, 16.254], [10.448, 0.019, 20.343], [3.025, 8.227, 17.012], [8.655, 2.472, 23.564], [3.46, 0.116, 20.324], [0.014, 2.558, 20.213], [6.909, 1.177, 23.938], [7.075, 2.722, 16.302], [7.895, 7.647, 17.99], [10.482, 3.944, 18.779], [2.335, 1.808, 16.587], [5.277, 3.294, 18.394], [5.233, 10.113, 15.567], [7.286, 7.113, 16.389], [5.3, 3.977, 15.295], [8.872, 1.833, 15.455], [0.485, 7.659, 12.412], [3.872, 6.457, 13.028], [1.575, 2.556, 18.098], [1.576, 5.22, 18.382], [4.094, 5.992, 15.097], [7.13, 2.629, 19.834], [1.592, 10.197, 18.53], [3.381, 0.296, 16.759], [1.087, 0.937, 15.763], [5.148, 3.338, 13.18], [10.344, 9.42, 18.785], [4.234, 7.01, 16.573], [3.851, 1.05, 13.08], [9.02, 2.626, 18.113]]}, "structure_after_r2SCAN": {"cell_angstrom": [10.5, 10.5, 29.0], "elements": "O O O O O O Si Si O Si Si O Si Si O O O Si O O O O O Si O Si O O O O O O Si O O Si Si Si O Si O O O O Si O O O Si O O Si Si Si O Si O O O Si O Si O O O Si O O O Si O O O Hf O Hf O O Hf O O O O O Hf Hf O O O O O O Hf O Hf O O O O Hf O O O O O O Hf Hf Hf Hf O O Hf O O O Hf Hf O O O Hf O O O Hf Hf Hf O Hf O O O Hf Hf O O Hf O O O O O Hf Al O Bi Al Bi Bi O Bi O O O O O O O O Al Al O O", "tags": "01001011010111000000111110000110010111011001010100001110001000111111111121122112221212221211211211112221111212112222212221212222212112111211211111111111111111111111", "positions_angstrom": [[6.141, 8.973, 7.306], [0.042, 3.416, 12.404], [9.391, 1.949, 9.066], [10.166, 5.298, 6.26], [0.641, 7.718, 9.881], [6.963, 2.756, 8.419], [8.351, 3.204, 9.227], [0.827, 8.891, 13.339], [1.742, 6.793, 5.488], [4.909, 8.846, 10.352], [8.683, 5.002, 6.866], [8.652, 0.236, 11.095], [8.902, 3.465, 12.35], [3.411, 10.039, 12.875], [5.403, 3.307, 6.461], [3.148, 7.397, 7.665], [1.824, 9.548, 7.989], [3.17, 6.574, 6.26], [3.683, 3.306, 8.439], [4.172, 9.455, 9.055], [6.393, 9.331, 10.723], [8.405, 2.419, 13.478], [8.725, 7.068, 11.293], [3.536, 3.436, 10.07], [4.887, 7.254, 10.163], [0.199, 6.823, 6.01], [8.494, 9.266, 6.582], [4.538, 7.1, 5.532], [6.724, 8.22, 5.011], [4.382, 2.24, 10.749], [2.301, 4.937, 12.822], [7.877, 6.436, 6.645], [0.592, 8.653, 8.576], [2.018, 3.464, 10.607], [10.077, 9.801, 9.059], [9.034, 0.414, 9.519], [10.355, 6.977, 11.099], [7.223, 10.298, 11.732], [7.638, 0.006, 8.82], [7.499, 6.08, 11.871], [7.309, 5.494, 16.507], [3.407, 5.007, 6.512], [8.854, 4.558, 8.44], [0.363, 5.462, 10.979], [5.357, 8.448, 5.949], [8.299, 4.938, 12.728], [4.016, 9.436, 6.291], [6.323, 1.092, 12.054], [8.147, 7.855, 5.8], [7.968, 3.675, 6.181], [6.979, 1.038, 6.473], [7.304, 10.127, 7.294], [5.002, 2.011, 12.232], [5.379, 5.753, 9.893], [7.449, 9.492, 13.131], [4.506, 4.257, 7.427], [0.11, 7.644, 7.412], [5.345, 5.358, 8.341], [6.217, 6.551, 12.741], [3.329, 9.028, 7.74], [9.567, 7.525, 5.032], [6.842, 2.643, 6.809], [8.274, 3.262, 10.842], [1.591, 8.283, 14.592], [3.999, 9.202, 11.629], [8.581, 9.273, 14.313], [4.235, 4.836, 10.593], [3.967, 9.27, 14.211], [6.855, 5.51, 10.461], [1.239, 4.338, 11.765], [10.002, 9.749, 13.715], [1.818, 9.998, 12.669], [11.017, 3.756, 23.834], [4.199, 9.593, 18.484], [8.577, 7.795, 14.883], [11.015, 10.446, 22.309], [5.765, 9.328, 22.021], [7.366, 5.53, 19.825], [5.657, 6.726, 19.68], [5.765, 6.606, 21.822], [5.766, 4.076, 22.012], [7.513, 3.756, 23.832], [3.957, 2.687, 19.757], [9.265, 9.331, 22.016], [5.9, 1.804, 19.704], [7.515, 5.194, 22.302], [11.018, 6.562, 23.774], [11.013, 1.312, 23.786], [6.102, 8.095, 15.952], [2.264, 9.326, 22.017], [10.986, 5.424, 20.205], [5.797, 8.329, 18.479], [2.264, 7.854, 23.406], [3.692, 7.996, 19.725], [3.954, 4.119, 18.274], [9.266, 4.081, 22.02], [9.314, 10.416, 18.438], [4.07, 3.262, 16.268], [9.465, 5.262, 18.195], [7.529, 9.414, 18.752], [5.773, 1.355, 21.825], [9.265, 6.608, 21.819], [4.012, 9.002, 23.836], [7.534, 0.324, 20.256], [4.032, 5.416, 20.156], [10.989, 7.92, 19.454], [7.819, 3.986, 17.914], [2.265, 2.607, 23.41], [9.146, 6.769, 19.577], [5.764, 7.855, 23.409], [8.161, 10.411, 15.432], [4.918, 5.944, 17.823], [11.017, 5.192, 22.303], [4.016, 6.559, 23.778], [2.27, 6.603, 21.82], [11.013, 9.003, 23.833], [4.015, 10.44, 22.308], [2.18, 6.73, 19.735], [7.514, 6.562, 23.777], [7.516, 9.004, 23.834], [9.266, 1.361, 21.825], [2.281, 1.424, 19.728], [2.267, 4.074, 22.016], [10.994, 9.042, 16.975], [4.016, 3.753, 23.833], [4.016, 5.192, 22.303], [9.264, 7.858, 23.404], [5.767, 2.608, 23.407], [4.018, 1.311, 23.777], [9.349, 1.513, 19.7], [2.261, 1.354, 21.828], [7.671, 8.079, 20.203], [5.975, 0.338, 18.279], [7.515, 10.446, 22.31], [2.065, 9.542, 16.071], [11.043, 0.147, 20.195], [3.504, 8.277, 16.928], [9.266, 2.608, 23.411], [4.062, 0.238, 20.175], [0.614, 2.686, 20.031], [7.52, 1.314, 23.785], [7.536, 2.776, 16.236], [8.429, 7.76, 17.81], [11.067, 4.076, 18.605], [2.945, 1.874, 16.415], [5.86, 3.433, 18.331], [5.612, 10.141, 15.299], [7.734, 7.185, 16.274], [5.845, 4.07, 15.085], [9.217, 1.807, 15.361], [0.501, 7.654, 12.398], [3.905, 6.425, 13.053], [2.2, 2.662, 17.909], [2.176, 5.33, 18.228], [4.38, 5.981, 15.058], [7.74, 2.756, 19.698], [2.184, 10.319, 18.392], [3.974, 0.35, 16.637], [1.725, 0.988, 15.57], [5.224, 3.334, 13.09], [10.95, 9.557, 18.642], [4.687, 7.06, 16.458], [3.943, 1.052, 13.038], [9.604, 2.744, 17.928]]}, "run_times": ["melt and quench of 2 cells with the learned potential PET-MAD, 64 runs (164 atoms): 3,528 to 5,524 s each on 4 vCPUs (AMD EPYC).", "r²SCAN relaxation, 128 runs (164 atoms): 132 to 892 s each on 16 vCPUs (AMD EPYC, Intel Xeon).", "HSE06 single point, 4 runs (164 atoms): 434 to 742 s each on 16 vCPUs (AMD EPYC, Intel Xeon)."]}